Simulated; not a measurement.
{"formula": "ScIr", "space_group": "Pm-3m", "property": "surface energy and work function", "of": {"face": "(1 0 0)", "termination": "half a plane of Sc, with Ir at 1.61 Å beneath it as cut"}, "method": {"name": "r²SCAN on a slab", "program": "dft", "known_error": "In our r²SCAN tests, work functions were 0.2 eV too low on average and up to 0.7 (37 faces of 16 crystals), and five elements' mean surface energies within 21% of measurement; compounds' are untested."}, "notes": ["The surface stress is rough: in our test on one face of a metal, it went from 0.8 to 1.9 N/m with the mesh and the thickness.", "The cut leaves half of one plane on each side, and a face that ends in a whole plane can have very different values.", "The cut breaks 38.8 Sc–Ir (2.78 Å), 29.1 Sc–Sc (3.21 Å) and 9.7 Ir–Ir (3.21 Å) bonds per nm², for the two new faces together.", "The slab is bare and stoichiometric. A learned potential (PET-OMat) chose its cut and starting positions, from which r²SCAN relaxed it. A reconstruction may have been missed, and no other thickness was tried.", "The values leave out spin–orbit coupling."], "values": {"surface_energy_J_per_m2": 2.51, "work_function_eV": 2.48, "tensile_surface_stress_averaged_over_directions_N_per_m": 5.7, "outer_atoms_move_out_from_slab_middle_A": {"Sc": -0.14}}, "structure": {"cell": {"a": 3.212}, "sites": [["Sc", "1a", 0, 0, 0], ["Ir", "1b", 0.5, 0.5, 0.5]], "relaxed_in": "r²SCAN", "starting_structure": "a measured one from the Crystallography Open Database", "slab": {"atoms": 20, "thickness_A": 16.1, "surface_cell": {"a": 4.54, "b": 4.54, "gamma": 90.0}}}, "ground_state": {"method": "r²SCAN", "program": "dft", "energy_above_hull_meV_per_atom": 0, "magnetic_order": "none"}, "notes_on_the_results": {"notes": ["Another cut of this face gives 2.72 J/m², as the mean of its two sides.", "Another cut of this face gives 2.29 J/m²."]}, "run_times": {"this_property": ["The learned potential PET-OMat, first guess at the structure, which DFT may not use (2 atoms): 15 s on 4 vCPUs (AMD EPYC).", "The learned potential PET-OMat, screening and relaxations of candidate slabs, 3 runs (at most 112 atoms): from 20 s (1 face) to 50 s (7 faces) on 16 vCPUs, summing to 91 s.", "r²SCAN relaxation in a fixed cell (14 atoms, 96 k-points, cell with vacuum, 5 steps): 60 s on 4 vCPUs (Intel Xeon Platinum 8488C).", "r²SCAN relaxation in a fixed cell, 5 runs (cell with vacuum): from 13 s (10 atoms, 144 k-points, 4 steps) to 49 s (32 atoms, 40 k-points, 5 steps) on 16 vCPUs (AMD EPYC), summing to 1.9 min.", "r²SCAN single point, 4 runs (cell with vacuum): from 16 s (14 atoms, 204 k-points) to 50 s (32 atoms, 84 k-points) on 16 vCPUs (AMD EPYC), summing to 1.7 min.", "r²SCAN single point, 7 runs: from 10 s (2 atoms, 6,069 k-points) to 49 s (16 atoms, 144 k-points, cell with vacuum) on 4 vCPUs, summing to 2.7 min.", "Together these used 98 vCPU-minutes.", "These runs were for 6 cuts of its faces together."]}}